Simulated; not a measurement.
{"formula": "Rb2CaThSe4", "space_group": "P2/m", "property": "electric field gradients and quadrupole couplings", "method": {"name": "r²SCAN+rVV10", "program": "dft", "known_error": "In our tests on 74 crystals, 83 quadrupole couplings of various elements lay typically 10% from the measured ones, and within 25% four times in five, though small ones can be far off."}, "notes": ["The gradients are for atoms at rest. Vzz is the tensor's principal value of largest size. A coupling is the size of eQVzz/h, for the isotope's tabulated quadrupole moment Q (Stone, IAEA, INDC(NDS)-0833, 2021). A site's number counts its element's sites in the structure's order.", "Spin–orbit coupling is left out, which can move the gradients at and beside Th. In our tests it moved some heavy elements' by next to nothing, and Bi's in Bi₂Se₃ by over half.", "We haven't compared a gradient at Th with measurement, so the known error doesn't cover it.", "The remaining notes are on the crystal's structure and ground state.", "The gap in r²SCAN+rVV10 is typically 20 to 30% too narrow, by our tests."], "caution": "Some of these results are doubtful; see the notes after them.", "structure": {"cell": {"a": 7.443, "b": 4.361, "c": 8.273, "beta": 107.65}, "sites": [["Rb", "1a", 0, 0, 0], ["Rb", "1e", 0.5, 0.5, 0], ["Ca", "1f", 0, 0.5, 0.5], ["Th", "1g", 0.5, 0, 0.5], ["Se", "2m", 0.2425, 0, 0.6996], ["Se", "2n", 0.2722, 0.5, 0.2979]], "relaxed_in": "r²SCAN+rVV10", "starting_structure": "a calculated one from the Alexandria database"}, "values": {"sites": {"Rb1": {"Vzz_1e21_V_per_m2": -4.31, "asymmetry": 0.17, "Vzz_axis": "at 49° to its shortest bond (to Se)", "isotope": "87Rb", "quadrupole_coupling_size_MHz": 13.9, "highest_NQR_line_MHz": 6.99}, "Rb2": {"Vzz_1e21_V_per_m2": -4.99, "asymmetry": 0.28, "Vzz_axis": "at 47° to its shortest bond (to Se)", "isotope": "87Rb", "quadrupole_coupling_size_MHz": 16.1, "highest_NQR_line_MHz": 8.16}, "Ca": {"Vzz_1e21_V_per_m2": 0.88, "asymmetry": 0.24, "isotope": "43Ca", "quadrupole_coupling_size_MHz": 0.867, "highest_NQR_line_MHz": 0.185}, "Th": {"Vzz_1e21_V_per_m2": 15.8, "asymmetry": 0.97, "isotope": "229Th", "quadrupole_coupling_size_MHz": 1185, "highest_NQR_line_MHz": 315}, "Se1": {"Vzz_1e21_V_per_m2": -1.64, "asymmetry": 0.73}, "Se2": {"Vzz_1e21_V_per_m2": -1.88, "asymmetry": 0.2}}}, "ground_state": {"method": "r²SCAN+rVV10", "program": "dft", "energy_above_hull_meV_per_atom": 3, "magnetic_order": "none"}, "notes_on_the_results": {"notes": ["Where the asymmetry is near 1, Vzz's sign and axis say little."]}, "run_times": {"this_property": ["r²SCAN+rVV10 single point with electric field gradients (8 atoms, 144 k-points): 32 s on 4 vCPUs (Intel Xeon)."]}}